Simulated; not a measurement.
{"formula": "RhGeTe", "space_group": "Pbca", "property": "point defect", "of": {"defect": "Rh vacancy"}, "method": {"name": "HSE06 supercell at one k-point, with the atoms held where r²SCAN left them after a search in PBEsol, and corrected for its size", "program": "VASP 6.6.1, with our DFT code for the band gap and the permittivities, and pydefect 0.10.1 for the correction", "known_error": "This sort of defect wasn't checked systematically, but donors' levels deeper than 0.1 eV were 0.3 eV from measured ones on average, and anion vacancies' 0.5 eV."}, "notes": ["VASP then ran HSE06 on three of the defect's structures and on the perfect cell, with the atoms held. Those are the states that were stable in r²SCAN or might become so, and the hybrid hasn't tested any other charge. The valence-band top is the perfect cell's highest level, moved by r²SCAN's step from its k-point to the true top, and the gap of 0.7 eV is HSE06's by our DFT code. These values leave out spin–orbit coupling, which hardly changes the ground state's gap."], "caution": "Some of these results are doubtful; see the notes after them.", "values": {"host_band_gap_eV": 0.66, "stable_charges": [1, 0], "further_charges_may_be_stable": true, "transition_levels": [{"charges": "+1/0", "above_valence_band_eV": 0.28, "below_conduction_band_eV": 0.38}]}, "structure": {"cell": {"a": 6.39, "b": 6.423, "c": 11.611}, "sites": [["Rh", "8c", 0.0035, 0.1126, 0.1105], ["Ge", "8c", 0.1549, 0.7322, 0.5699], ["Te", "8c", 0.1161, 0.5022, 0.8261]], "relaxed_in": "r²SCAN", "starting_structure": "a calculated one from the Materials Project"}, "ground_state": {"method": "r²SCAN", "program": "our DFT code", "energy_above_hull_meV_per_atom": 0, "magnetic_order": "none"}, "notes_on_the_results": {"notes": ["Charges from +3 to −1 were calculated, in a supercell of 96 atoms whose images lie 12.8 Å apart. There, at one mean-value k-point, away from Γ, VASP relaxed ten defect structures with PBEsol, and then, with r²SCAN, the best at each charge that the defect held. A relaxation stops, often at its first step in the second functional, once it is predicted to gain under 4 meV more in the first or 8 meV in the second, and that gain is counted. One that runs out of steps may have up to 50 meV left. The size correction (after Kumagai and Oba) uses a static permittivity of 26 to 29 by axis, from our DFT code's perturbation theory with r²SCAN. That functional gives this crystal a direct gap of only 0.49 eV, so the permittivity is a rough one, from a coarse k-mesh that avoids the points of high symmetry.", "A charge of −1 isn't counted, since its last carriers may belong to the host, and stay near the defect only in so small a cell. But it may be a real state of the defect.", "As the Fermi level rises through the gap, the defect's charge seems to go from +1 to 0, then −1. (+1/0) lies 0.28 eV above the valence-band top and 0.38 eV below the conduction-band bottom. (0/−1) isn't settled, and came out 0.53 eV above the valence-band top and 0.13 eV below the conduction-band bottom.", "Counting from the valence-band top, the study from r²SCAN's energies, in the same gap, has (+1/0) at 0.38 eV.", "At a charge of +1, its 3 nearest Ge (at first 2.45 Å away) move about 0.05 Å outwards, its 3 nearest Te (at first 2.70 Å away) move about 0.05 Å inwards, and its nearest Rh (at first 2.95 Å away) moves by under 0.05 Å on average. At a charge of 0, with one unpaired electron and 33% of the atoms' spin on one Ge and one Te, its 3 nearest Ge (at first 2.45 Å away) move about 0.05 Å outwards, its 3 nearest Te (at first 2.70 Å away) move about 0.05 Å inwards, and its nearest Rh (at first 2.95 Å away) moves about 0.05 Å inwards. At a charge of −1, its 3 nearest Ge (at first 2.45 Å away) move by under 0.05 Å on average, its 3 nearest Te (at first 2.70 Å away) move about 0.05 Å inwards, and its nearest Rh (at first 2.95 Å away) moves about 0.05 Å inwards.", "The remaining notes are on the crystal's structure and ground state.", "The ground state's band edges weren't searched for again with spin–orbit coupling, so its gap with that may be too wide.", "In r²SCAN, a gap as narrow as this crystal's is often half the real one, or less."]}, "run_times": {"this_property": ["Our DFT code, r²SCAN single point (24 atoms, 18 k-points): 15 s on 4 vCPUs (Intel Xeon 6975P-C).", "Our DFT code, HSE06 single point with band energies (24 atoms, 54 k-points, bands at 5 k-points): 7.0 min on 32 vCPUs (AMD EPYC).", "Our DFT code, HSE06 single point (24 atoms, 54 k-points): 3.8 min on 32 vCPUs (AMD EPYC).", "Our DFT code, r²SCAN single point with band energies (24 atoms, 75 k-points, bands at 4 k-points): 35 s on 4 vCPUs (Intel Xeon 6975P-C).", "Our DFT code, r²SCAN DFPT permittivity and Born charges with their ground state (24 atoms, 18 k-points): 9.4 min on 16 vCPUs (AMD EPYC).", "Our DFT code, r²SCAN DFPT Γ-point phonons with their ground state (24 atoms, 18 k-points): 90 min on 16 vCPUs (AMD EPYC).", "pydefect, finite-size charge corrections, 12 runs: 2 to 3 s each on 4 vCPUs, summing to 30 s.", "Its runs, timed or not, include those on the perfect crystal, and the semilocal search for the defect's structures."]}}